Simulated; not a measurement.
{"fragment": "SiI2", "formula": "SiI2", "face": "MnP-type RhSi(011)", "about": "Part of a network of reactions for the thermal atomic layer deposition of RhSi on itself. The slab was cut from the crystal at rev-vdW-DF2's lattice (a = 5.570, b = 3.107, c = 6.393 Å), and is 7.0 Å thick, with its lowest 50% of atoms held and Si outermost. In rev-vdW-DF2 it had the lowest surface energy of 38 endings of 9 low-index faces that aren't polar, each in its smallest cell, at chemical potentials midway between those of the film's equilibria with its two neighbouring solids. In rev-vdW-DF2's tests of this slab with Cl, CO and an adatom, a finer k-mesh than the energies' moved an energy of adsorption by up to 0.02 eV (1.2%), and more held layers by 0.05 eV (3.8%), where the percentages are of those energies' mean size. The film is taken to be this form of the crystal, though it may grow in another, or be amorphous.", "method": "Plane-wave PAW DFT. rev-vdW-DF2 made the structures and vibrations, from starts that learned potentials proposed, and r²SCAN+rVV10, optB88-vdW and RPBE are single points on those structures. optB88-vdW is close kin to rev-vdW-DF2, so their agreement shows little, and RPBE has no dispersion, so it binds large fragments too weakly. A star marks what is adsorbed. Each fragment is alone in its cell on a clean face, where a film that grows is crowded and rough. Energies are electronic, with no zero-point energy unless they say so. The slab is Rh48Si48, with its lowest 48 atoms held, in a cell of 1.58 nm² by 22.5 Å, with a dipole correction. Its k-mesh is 2×2 shifted for structures and 2×2 shifted for energies, which are extrapolated from a Gaussian smearing of 0.2 eV. Each energy had a search for lower electronic states. rev-vdW-DF2's also tested for a magnet, and the other methods have spin only where it found one. Free molecules and solids were relaxed in rev-vdW-DF2 too, in cells and meshes of their own, and each method has one cutoff for them and the slab. Atoms count as bonded within 1.22 times the sum of their covalent radii plus 0.1 Å, and hollows of different stacking aren't told apart. Wavenumbers are with the slab held still, so by the reduced mass the stretch of a bond to one of its atoms is too low, by up to about half where that atom is much the lighter.", "search": "The learned potential PET-MAD relaxed 112 starts, which were made by docking it at random sites. It then tried 64 changes to the lowest. Another learned potential relaxed 144 more starts. DFT relaxed 4 of the proposed structures.", "known_errors": ["Against 9 binding energies of H, O and small molecules on Ru, Rh and Ir, derived from measurements, the mean absolute error was 0.33 eV (29% of the mean size) in rev-vdW-DF2, 0.49 (43%) in r²SCAN+rVV10, 0.33 (29%) in optB88-vdW and 0.29 (25%) in RPBE. In rev-vdW-DF2, all of them were too strong. RPBE's error is mostly that of NH₃ and two alkanes, which it binds too weakly or not at all. In rev-vdW-DF2, 7 differences between them of over 0.2 eV (0.61 on average) were 25% off, and 100% had the right sign. So rev-vdW-DF2 missed our pass mark (0.2 eV and 25%, with differences under 50% off and 85% right in sign). Trends between faces are barely tested. No measured case had a halogen, a precursor or a large ligand, or was on Mo or a compound.", "A random 75 early fragments were searched again, about three times as hard and from another seed. In rev-vdW-DF2 that found a state over 0.1 eV lower (3% of a mean formation energy) in 6 of them, by at most 0.8 eV. The larger ones among them had had about 50 to 65 starts on PET-MAD, where later ones have 112."], "first_starts_that_became_something_else_on_PET-MAD": {"SiI* + I*": 18, "2 I* + Si*": 7}, "adsorption_energy_eV": {"reaction": "SiI2(g) → SiI2*", "rev-vdW-DF2": -3.05, "r²SCAN+rVV10": -3.38, "optB88-vdW": -2.98, "RPBE": -1.94, "range": "1.44 eV, 51% of their mean size (0.40 eV without RPBE)", "signs": "agree"}, "formation_energy_eV": {"reaction": "2 HI(g) + SiH4(g) → SiI2* + 3 H2(g)", "rev-vdW-DF2": -3.14, "r²SCAN+rVV10": -3.2, "optB88-vdW": -3.1, "RPBE": -1.97, "range": "1.23 eV, 43% of their mean size (0.10 eV without RPBE)", "signs": "agree"}, "desorption": {"about": "Whole, by detailed balance with an ideal gas, assuming that every collision sticks with no barrier, on 15 sites a nm². It may react sooner. The adsorbate's atoms vibrate harmonically on a rigid slab, with imaginary modes and those under 50 cm⁻¹ raised to that, which understates the entropy of what is loosely bound.", "°C": [200, 300, 400], "rev-vdW-DF2_zero_point_change_on_adsorbing_eV": 0.03, "free_energy_of_adsorption_at_10_Pa_eV": {"rev-vdW-DF2": [-1.69, -1.42, -1.15], "r²SCAN+rVV10": [-2.02, -1.75, -1.49], "optB88-vdW": [-1.62, -1.35, -1.08], "RPBE": [-0.58, -0.31, -0.04]}, "log10_rate_constant_per_s": {"rev-vdW-DF2": [-14.3, -8.8, -5.0], "r²SCAN+rVV10": [-17.8, -11.8, -7.5], "optB88-vdW": [-13.5, -8.2, -4.5], "RPBE": [-2.5, 0.9, 3.3], "range": [15.3, 12.7, 10.8], "range_without_RPBE": [4.3, 3.6, 3.0]}}, "in_rev-vdW-DF2": {"bonded": "I to 1 Rh; Si to 2 Rh; I to 1 Si", "bonds_to_the_slab_Å": {"I1–Rh(s)": [3.16], "Si2–Rh(s)": [2.33, 2.34], "I3–Si(s)": [2.78]}, "own_bonds_Å": {"I1–Si2": 2.58, "Si2–I3": 2.71}, "bader_charge_e": 0.22, "bader_charges_e": {"I1": -0.36, "Si2": 0.92, "I3": -0.34}, "work_function_eV": {"clean": 4.84, "with_it": 4.75}, "d_band_centre_of_the_bonded_atoms_when_clean_eV": -2.07, "largest_move_of_a_slab_atom_Å": 0.14, "wavenumbers_cm-1": "24 31 36 50 72 100 234 259 359", "poses_and_their_eV_above_it_on_the_structures_mesh": [["I to 1 Rh; Si to 2 Rh; I to 1 Si", 0.0], ["Si to 1 Rh and 1 Si; I to 1 Si", 0.42]], "structure_Å": "I1 0.00 0.00 2.47; Si2 -0.97 -2.06 1.24; I3 -3.06 -2.81 2.77; Rh(s) -0.22 1.16 -0.46; Rh(s) -1.89 -1.34 -0.79; Rh(s) 0.14 -3.27 -0.42; Si(s) -3.86 -2.52 0.13"}, "doubts": ["Some of these results are doubtful; see the notes after them."], "notes_on_the_results": {"doubts": ["In DFT 1 of its 4 starts didn't stay whole, and the lowest of those became 2 I* + Si*, so this minimum may be a high and short-lived one, whose energy is no guide to how strongly the face binds it."]}, "run_times": ["a search for a fragment's poses with the learned potential PET-MAD (99 atoms): 597 s on 16 vCPUs (Intel Xeon).", "relaxations with a learned potential, and not DFT (99 atoms): 9 s on one shared H100.", "rev-vdW-DF2 relaxation of a slab, 5 runs (96 to 99 atoms): 34 to 403 s each on 16 vCPUs (AMD EPYC, Intel Xeon).", "rev-vdW-DF2 single point on a slab, with a search for lower electronic states, 3 runs (96 to 99 atoms): 20 to 258 s each on 16 vCPUs (AMD EPYC).", "r²SCAN+rVV10 single point on a slab, with a search for lower electronic states, 2 runs (96 to 99 atoms): 98 to 117 s each on 16 vCPUs (AMD EPYC).", "optB88-vdW single point on a slab, with a search for lower electronic states, 2 runs (96 to 99 atoms): 27 to 34 s each on 16 vCPUs (AMD EPYC).", "RPBE single point on a slab, with a search for lower electronic states, 2 runs (96 to 99 atoms): 19 to 24 s each on 16 vCPUs (AMD EPYC).", "rev-vdW-DF2 force constants of an adsorbate by finite differences in the DFT code (99 atoms): 318 s on 16 vCPUs (AMD EPYC)."]}